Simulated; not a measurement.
{"formula": "Ba2YAmO6", "space_group": "Fm-3m", "property": "relaxed structure and formation energy", "method": {"name": "r²SCAN", "program": "dft", "known_error": "On compounds of Pa to Cm in our tests, with or without rVV10, it missed over 50 measured formation enthalpies by 0.07 to 0.08 eV per atom and 147 volumes by 2.2% on average."}, "notes": ["DFT took every step of the relaxation. No distortion of lower symmetry was looked for, except any that an order of spins or orbitals brings, so the crystal may be unstable against one.", "The values with spin–orbit coupling rest on a further run, with no atom moved and the spins started along c. All the others leave it out. With Pa to Cm we haven't tested the coupling's effect on the formation energy against measurement, and it can differ much between functionals and between programs.", "The hull is built from a list of measured and predicted phases of these elements, in the same method. Most of those were relaxed by a learned potential and then loosely by DFT, which in a few left the potential's cell as it was.", "In our tests the cohesive energies of 22 transition metals missed by 0.4 eV per atom on average, and a compound carries its elements' errors in proportion.", "In our tests the cohesive energies of Th to Cm missed by up to 1 eV per atom.", "The density takes Am's mass number as 243.", "Nearly all the compounds of Am from which the hull is built are copies of like elements' compounds, so a missing competing phase is likelier than usual.", "A partly filled 5f shell has several states in r²SCAN, and a calculation can end in one that is up to 0.1 eV per atom above the lowest, with another gap and another ranking of the magnetic orders. In our tests against measurement, r²SCAN bound trivalent americium too weakly, by about 0.8 eV for each Am atom, and tetravalent by 0.4. So it can make americium divalent where it really isn't.", "The moments on americium are the spins alone, without the orbital moment, which opposes the spin and is usually as large or larger. The real moments on americium, and their order, may be quite different, or they may vanish.", "Americium has no stable isotope, so this crystal is radioactive.", "Its gap is called direct or indirect in the zone of the magnetic cell, which is twice as large as the crystal's primitive cell and folds its bands. r²SCAN puts the filled 5f levels of americium too high and the empty ones too low, so the real gap may be much wider than r²SCAN's, as it was by 1.5 to 2 eV in our tests of three dioxides.", "With spin–orbit coupling a gap in r²SCAN is usually too narrow, so it needn't be nearer the real one than the gap without.", "r²SCAN can choose the wrong magnetic order, or give one to a crystal that really has none."], "values": {"formation_energy_eV_per_atom": -3.185, "energy_above_hull_meV_per_atom": 15, "cohesive_energy_eV_per_atom": 5.94, "band_gap_eV": 1.71, "gap_is_direct": false, "least_direct_gap_eV": 1.77, "density_g_per_cm3": 7.15, "volume_Å3_per_atom": 16.31, "magnetic_order": "antiferromagnetic", "kind_of_order_is_decided_in_this_method": true, "net_moment_μB_per_formula_unit": 0.0, "formation_energy_with_spin_orbit_eV_per_atom": -3.247, "band_gap_with_spin_orbit_eV": 1.45, "dimensions_of_bonding": 3, "is_polar": false, "nearest_neighbours_Å": {"Am–O": 2.12, "Y–O": 2.22, "Ba–O": 3.07}, "neighbours": {"Ba": "12 O at 3.07 Å [BaO₁₂ cuboctahedron]", "Y": "6 O at 2.22 Å [YO₆ octahedron]", "Am": "6 O at 2.12 Å [AmO₆ octahedron]", "O": "1 Am at 2.12 Å, 1 Y at 2.22 Å and 4 Ba at 3.07 Å"}, "shortest_distances_of_other_pairs_Å": {"Ba–Y": 3.76, "Ba–Am": 3.76}, "lowest_mixture_of_other_formulas": [{"formula": "Ba3AmO6", "space_group": "P2_1/c", "share_of_atoms": 0.429, "formation_energy_eV_per_atom": -2.779, "structure_is_by_analogy": true}, {"formula": "Ba5YAm4O15", "space_group": "P-1", "share_of_atoms": 0.357, "formation_energy_eV_per_atom": -3.128, "structure_is_by_analogy": true}, {"formula": "Y2O3", "space_group": "Ia-3", "share_of_atoms": 0.214, "formation_energy_eV_per_atom": -3.871, "structure_is_from": "the Materials Project"}], "energy_above_that_mixture_meV_per_atom": -48}, "structure": {"cell": {"a": 8.674}, "sites": [["Ba", "8c", 0.25, 0.25, 0.25], ["Y", "4a", 0, 0, 0], ["Am", "4b", 0.5, 0.5, 0.5], ["O", "24e", 0.256, 0, 0]], "relaxed_in": "r²SCAN", "before_relaxation": {"source": "a guess, made by putting other elements into another crystal's structure, with its cell estimated from like compounds, by learned potentials and a fit to DFT's volumes", "left_out_as_compressed": true, "compared_with": "the relaxed cell, which is over 3% larger"}}, "notes_on_the_results": {"notes": ["Through its 12 O, Ba shares faces with 6 Ba, 4 Y and 4 Am, and corners with 12 Ba. Through its 6 O, Y shares faces with 8 Ba, and corners with 6 Am. Through its 6 O, Am shares faces with 8 Ba, and corners with 6 Y.", "The formation energy is relative to bcc Ba, hcp Y (ferromagnetic in r²SCAN, unlike the real metal; the moments lower that metal by about 40 meV per Y atom), distorted double hcp Am (antiferromagnetic in r²SCAN, unlike the real metal) and O₂ molecules.", "The crystal lies 15 meV per atom above another structure of this formula, one built by analogy with a form of Ba₂YUO₆, in space group I4/m. That structure has a formation energy of −3.200 eV per atom and 16.2 Å³ per atom, and is listed with 10 atoms in its primitive cell. On its own mesh of k-points, that structure's gap is 1.4 eV in r²SCAN (a full calculation may find another magnetic order, and a gap that differs by about 1 eV).", "The relaxed crystal is itself among the listed phases, one built by analogy with a form of Ba₂YUO₆."]}, "run_times": {"relaxation_and_ground_state": ["r²SCAN single point, 6 runs (spin-polarised): from 13 s (10 atoms, 4×4×4 k-mesh, light settings) to 48 s (20 atoms, 32 k-points, light settings) on 4 vCPUs (Intel Xeon), summing to 3.0 min.", "r²SCAN single point (20 atoms, 108 k-points, spin-polarised): 20 s on 16 vCPUs (Intel Xeon).", "r²SCAN relaxation (10 atoms, 4×4×4 k-mesh, spin-polarised, 5 steps): 15 s on 4 vCPUs (AMD EPYC).", "r²SCAN single point with band energies, 3 runs (20 atoms, 108 k-points, spin-polarised): from 21 s (bands at 35 k-points) to 37 s (bands at 41 k-points) on 16 vCPUs (Intel Xeon), summing to 87 s.", "r²SCAN single point with band energies (20 atoms, 25 k-points, bands at 8 k-points, spin-polarised): 51 s on 4 vCPUs (Intel Xeon).", "r²SCAN+SOC single point with band energies, 2 runs (20 atoms, 25 k-points): 2.1 min (bands at 8 k-points) and 20 min (with a search for the band edges over many further k-points) on 16 vCPUs (Intel Xeon).", "Together these used 6.8 vCPU-hours."]}}